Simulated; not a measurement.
{"formula": "CaH2Cl6", "space_group": "C2/c", "property": "Bader charges", "method": {"name": "r²SCAN+rVV10, with Bader's analysis of the density", "program": "our DFT code", "known_error": "In our tests on over 100 crystals, our DFT code's and VASP's mean charges of an element differed by 0.01 e in the median, and by about 0.3 e at most, in perchlorates, where our DFT code's match a calculation with all the electrons."}, "notes": ["Sites are numbered by element in the order of the structure's list, and are given only where an element's atoms differ by 0.05 e or more.", "A Bader charge is not an oxidation state: in a salt it's usually smaller, and in an alloy it also counts how the atoms share the space.", "Our own script averages the atoms' charges, and gives any maximum of the density on a bond between two like atoms of a non-metal or metalloid to those atoms.", "The remaining notes are on the crystal's structure and ground state.", "The gap of a halide in r²SCAN+rVV10 is typically 25 to 35% too narrow, by our tests."], "caution": "The crystal's structure or ground state is in some doubt; see the notes after the results.", "values": {"mean_charges_e": {"Ca": 1.61, "H": 0.39, "Cl": -0.4}, "charges_of_unlike_sites_e": {"Cl1": -0.03, "Cl2": -0.74, "Cl3": -0.42}, "mean_basin_volumes_Å3": {"Ca": 13.5, "H": 3.8, "Cl": 32.3}}, "structure": {"cell": {"a": 10.31, "b": 11.773, "c": 7.662, "beta": 104.02}, "sites": [["Ca", "4e", 0, 0.0571, 0.25], ["H", "8f", 0.2272, 0.2881, 0.2576], ["Cl", "8f", 0.0902, 0.4784, 0.481], ["Cl", "8f", 0.1387, 0.0912, 0.5942], ["Cl", "8f", 0.1393, 0.2339, 0.132]], "relaxed_in": "r²SCAN+rVV10", "starting_structure": "a calculated one from the Alexandria database"}, "ground_state": {"method": "r²SCAN+rVV10", "program": "our DFT code", "energy_above_hull_meV_per_atom": 54, "magnetic_order": "none"}, "notes_on_the_results": {"notes": ["The basins leave out 5% of the cell, where the density is under 0.001 electrons per bohr³.", "The remaining notes are on the crystal's structure and ground state.", "The crystal's relaxation moved far from the starting structure."]}, "run_times": {"this_property": ["Our DFT code, r²SCAN+rVV10 single point with Bader charges (18 atoms, 96 k-points): 10 s on 16 vCPUs (Intel Xeon)."]}}